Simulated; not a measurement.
{"formula": "Ta5Nb2W", "space_group": "Pbam", "property": "plasma frequency and Fermi velocity", "method": {"name": "r²SCAN", "program": "The DFT code and BoltzTraP2 26.3.1", "known_error": "In our tests on 28 metals, its plasma frequencies missed the measured ones by 13% in the median and were mostly too high, most of all in the magnets Fe and FeSn, at 1.7 and 2.6 times the measured."}, "notes": ["BoltzTraP2 interpolated the bands from 2184 irreducible k-points. The sums over the Fermi surface are at 300 K, without spin–orbit coupling. The plasma frequency is Drude's, unscreened. All electrons are taken to have one mean free path λ, which isn't calculated. Correlations that make electrons heavier are left out."], "values": {"plasma_frequency_eV": 3.7, "rms_fermi_velocity_1e5_m_per_s": 3.1, "resistivity_times_mean_free_path_1e-16_ohm_m2": 12.5, "lowest_plasma_frequency_eV": 3.53, "highest_plasma_frequency_eV": 3.85, "resistivity_times_mean_free_path_along_best_axis_1e-16_ohm_m2": 11.4, "resistivity_times_mean_free_path_along_worst_axis_1e-16_ohm_m2": 13.5}, "structure": {"cell": {"a": 5.59, "b": 10.927, "c": 4.676}, "sites": [["Ta", "2a", 0, 0, 0], ["Ta", "4g", 0.1461, 0.2535, 0], ["Ta", "4h", 0.1586, 0.6128, 0.5], ["Nb", "4h", 0.157, 0.8705, 0.5], ["W", "2c", 0, 0.5, 0]], "relaxed_in": "r²SCAN", "starting_structure": "a calculated one from the Alexandria database"}, "ground_state": {"method": "r²SCAN", "program": "dft", "energy_above_hull_meV_per_atom": 64, "magnetic_order": "none"}, "notes_on_the_results": {"notes": ["The plasma frequency is 3.85 eV along a, 3.72 along b and 3.53 along c, with a root mean square of 3.70. On their own k-mesh, these sums have 0.97 states per eV and atom at the Fermi level.", "The resistivity times λ is 11.4 × 10⁻¹⁶ Ω m² along a, 12.8 along b and 13.5 along c, with a harmonic mean of 12.5."]}, "run_times": {"this_property": ["r²SCAN single point with band energies, 11 runs (16 atoms, 168 k-points): from 26 s (bands at 138 k-points) to 64 s (bands at 728 k-points) on 16 vCPUs (Intel Xeon), summing to 8.1 min.", "BoltzTraP2, band interpolation and Boltzmann transport, 5 runs (16 atoms): from 4 s (12 bands, 56 irreducible k-points) to 28 s (14 bands, 2,184 irreducible k-points) on 4 vCPUs (AMD EPYC), summing to 49 s.", "Together these used 2.2 vCPU-hours."]}}